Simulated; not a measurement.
{"reaction": "ZnH(iPr) → Zn + C3H8", "what": "Reductive elimination of H–iPr from hydrido(isopropyl)zinc, in the gas", "ligands": {"iPr": "isopropyl"}, "about": "Each species is calculated as one uncharged molecule in vacuum, in its lowest form found, whatever its form in a real solid, liquid or vapour. Molecules are chosen to fill series, and some have never been made.", "series": ["Reductive elimination of H–iPr from MH(iPr), in the gas", "Reductive elimination of H–X from ZnHX, in the gas"], "method": {"program": "The DFT code, in Gaussian basis sets, with all electrons and scalar relativity (X2C).", "structures": "Shapes, conformers and spins were searched with the learned potential OrbMol-v2. The lowest few of each spin were then relaxed in PBE0-D3(BJ), which also gave the harmonic vibrations. That used x2c-TZVPPall on C and H, and the energies' basis on other atoms.", "energies": "Single points on those structures, each with a search for lower electronic states, in x2c-TZVPPall (quadruple zeta from K on) with added diffuse functions, and with no counterpoise correction. Open shells are unrestricted, and so is a singlet where that lowers it. Each species has the spin that is lowest in ωB97M-V, which is the main method. ωB97M(2) is a double hybrid.", "CCSD(T)": "On restricted Hartree–Fock orbitals, in x2c-TZVPPall, plus MP2's change on going to x2c-QZVPPall with added diffuse functions. Hf to Hg instead have cc-pwCVTZ-PP and cc-pwCVQZ-PP, with core potentials. The valence is correlated, with any shells just under it, and the rest is frozen. It isn't extrapolated to a complete basis.", "thermal_terms": "An ideal gas at 1 bar, of rigid rotors with PBE0-D3(BJ)'s unscaled harmonic vibrations. The entropy of modes under about 100 cm⁻¹ is damped by Grimme's formula. Only one conformer counts, so entropies and free energies of floppy molecules are rough. All the methods share these terms, and the spin–orbit shift.", "charges_and_bond_orders": "Intrinsic charges and spin populations come from the DFT code's own form of intrinsic atomic orbitals, and bond orders are Wiberg–Mayer indices in similar orbitals.", "spin_orbit_coupling": "Only degenerate radicals' first-order lowering is counted, from their PBE0 orbitals, or for a free atom from the DFT code's built-in PBE atom."}, "check_against_measurements": "This reaction counts as unchecked, as the check had too few cases like it. On 16 measured enthalpies of reductive elimination (of H2, CH4, SiH4 or a halogen, mostly from groups 13 and 14), ωB97M-V is off by a mean of 11 kJ/mol (3.7%), and passes the marks that were set beforehand.", "check_of_the_search": "Of 139 random reactions that were searched again, with 2.5 times the effort and other random starts, 0 of 263 species and 2 of 32 saddles came out over 4 kJ/mol lower. The largest fall in a barrier was 41 kJ/mol (13%). The reaction enthalpies moved by a mean of 0.1 kJ/mol (0.04%). That leaves out 1 whose repeat hadn't ended.", "products_less_reactants": {"enthalpy_at_298_K_kJ_per_mol": {"ωB97M-V": -56.2, "PBE0-D3(BJ)": -54.3, "r²SCAN-D4": -38.8, "ωB97M(2)": -52.4, "CCSD(T)": -43.2}, "agreement": "The 5 values agree on its sign. They span 17 kJ/mol, or 31% of ωB97M-V's.", "its_parts_kJ_per_mol": {"ωB97M-V electronic energy": -69.8, "spin–orbit shift": 0.0, "PBE0-D3(BJ) zero-point energy": 12.0, "heating to 298 K": 1.5}, "PBE0-D3(BJ)_entropy_at_298_K_J_per_mol_K": 102, "ωB97M-V_Gibbs_energy_at_1_bar_kJ_per_mol": {"298 K": -87, "500 K": -107, "700 K": -126}, "D3(BJ)_dispersion's_part_of_PBE0's_value_kJ_per_mol": 6.4}, "barrier": {"path": "One step, in the reactant's spin, in which a hydrogen moves from the centre to the ligand, which leaves. No other mechanism was searched, and one may be faster.", "no_result": "The learned potential OrbMol-v2 found a saddle point, but neither PBE0-D3(BJ) nor ωB97M-V gave one from it that joins these reactants and products. That doesn't show that there is none."}, "species": [{"species": "ZnH(iPr)", "name": "hydrido(isopropyl)zinc", "formula": "C3H8Zn", "spin": "singlet", "starts_relaxed": {"by the learned potential": 24, "by DFT, until clearly higher": 1}, "in_PBE0-D3(BJ)": {"bonds_to_the_centre": [{"ligand": "H", "count": 1, "distances_Å": {"Zn–H": 1.531}, "bond_order": 0.53, "relaxed_force_constant_N_per_m": 214, "ligand's_intrinsic_charge_e": -0.52}, {"ligand": "iPr", "count": 1, "distances_Å": {"Zn–C": 1.952}, "bond_order": 0.49, "relaxed_force_constant_N_per_m": 210, "ligand's_intrinsic_charge_e": -0.55}], "angles_degrees": {"C–Zn–H": [180]}, "centre's_charge_e": {"intrinsic": 1.07, "Bader": 0.76}, "dipole_moment_D": 0.57, "highest_filled_level_eV": -6.77, "orbital_gap_eV": 6.29, "zero_point_energy_kJ_per_mol": 259.5, "entropy_at_298_K_J_per_mol_K": 327, "strongest_harmonic_infrared_bands_[cm⁻¹,km/mol]": [[489, 67], [1916, 292], [3006, 128], [3070, 65], [3100, 66]], "atoms_Å": "Zn 0.000 0.000 0.000; H -0.087 0.522 -1.436; C 0.557 0.422 2.811; C 0.117 -0.664 1.832; C 1.017 -1.891 1.944; H 0.581 0.039 3.838; H -0.109 1.289 2.804; H 1.565 0.785 2.587; H -0.902 -0.968 2.103; H 0.688 -2.714 1.305; H 2.051 -1.661 1.671; H 1.041 -2.269 2.974"}}, {"species": "Zn", "name": "zinc atom", "formula": "Zn", "spin": "singlet", "spins_tried": ["singlet", "triplet"], "in_PBE0-D3(BJ)": {"dipole_moment_D": 0.0, "highest_filled_level_eV": -6.69, "orbital_gap_eV": 6.14, "zero_point_energy_kJ_per_mol": 0.0, "entropy_at_298_K_J_per_mol_K": 161, "atoms_Å": "Zn 0.000 0.000 0.000"}}, {"species": "C3H8", "name": "propane", "formula": "C3H8", "smiles": "CCC", "spin": "singlet"}], "run_times": ["search over shapes, conformers and spins, with the learned potential OrbMol-v2, 2 runs (11 to 12 atoms): 17 to 35 s each on 4 vCPUs (AMD EPYC).", "PBE0-D3(BJ) relaxations and vibrations, in the DFT code, 3 runs (1 to 12 atoms): 7 to 44 s each on 4 vCPUs (AMD EPYC).", "single points in four functionals, with PBE0's charges and bond orders, in the DFT code, 3 runs (1 to 12 atoms): 11 to 69 s each on 4 vCPUs (AMD EPYC).", "CCSD(T) in a triple-zeta basis, and MP2 in a quadruple-zeta one, in the DFT code (12 atoms): 49 s on 16 vCPUs (AMD EPYC).", "CCSD(T) in a triple-zeta basis, and MP2 in a quadruple-zeta one, in the DFT code (1 atoms): 3 s on 4 vCPUs (AMD EPYC).", "CCSD(T) in a triple-zeta basis, and MP2 in a quadruple-zeta one, in the DFT code (11 atoms): 12 s on 8 vCPUs (AMD EPYC).", "search for the saddle point, with the learned potential OrbMol-v2 (12 atoms): 100 s on 4 vCPUs (AMD EPYC).", "PBE0-D3(BJ) saddle search and vibrations, in the DFT code (12 atoms): 377 s on 4 vCPUs (AMD EPYC).", "ωB97M-V saddle search, relaxations and vibrations, in the DFT code (12 atoms): 485 s on 8 vCPUs (AMD EPYC)."]}